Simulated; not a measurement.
{"formula": "AlN", "space_group": "P6_3mc", "property": "the electronic and static permittivities, Born charges and optical vibrations at Γ", "method": {"name": "the dielectric response, starting from the crystal as relaxed in HSE06+D3", "program": "our DFT code", "run_in": "HSE06+D3", "as_run": ["Our DFT code calculated the response to a field and the vibrations at Γ by perturbation theory in HSE06+D3, for the relaxed crystal."], "by_quantity": ["birefringence: HSE06+D3, of the electrons alone, at long wavelengths; in size", "refractive index: HSE06+D3, of the electrons alone, at long wavelengths"], "in_general": "Perturbation theory gives the electronic permittivity and, except in most magnets, the Born charges. Where it can't take the ground state's functional, another stands in. Harmonic vibrations give the ions' part. Against measurements, r²SCAN's electronic permittivity was typically 5% off (HSE06's 2%), at worst 31% high or 66% low, and the top frequency 3%. Across 120 crystals, r²SCAN's static permittivity was typically 4% off below 20, and 21% above. Our DFT code gives the electrons' response and force constants. A repeat uses VASP. Our own scripts take slopes where runs give only forces or Berry phases, impose symmetry and sum rules, find the modes, and apply Gonze and Lee's formulas."}, "notes": ["Our DFT code calculated the response to a field and the vibrations at Γ by perturbation theory in HSE06+D3, for the relaxed crystal."], "values": {"electronic_permittivity": 4.11, "static_permittivity": 7.9, "refractive_index": 2.028, "birefringence": 0.044, "lowest_optical_vibration_at_Γ_in_cm⁻¹": 249, "highest_vibration_at_Γ_without_the_longitudinal_shift_in_cm⁻¹": 763, "highest_vibration_at_Γ_with_the_longitudinal_shift_in_cm⁻¹": 953}, "structure": {"cell": {"a": 3.083, "c": 4.923}, "sites": [["Al", "2b", "1/3", "2/3", 0], ["N", "2b", "1/3", "2/3", 0.3826]], "relaxed_in": "HSE06+D3", "starting_structure": "a measured one from the Crystallography Open Database"}, "notes_on_the_results": {"notes": ["Electronic permittivity ε∞, with the ions held: 4.05 in the plane of a and b and 4.23 along c, with a mean of 4.11. Well below the gap and above the vibrations, the mean gives a refractive index of 2.028, and the birefringence is 0.044, with the higher index for a field along c.", "Born charges in e, as means over directions: Al +2.58, N −2.58. For a shift and a field along c they are +2.69 and −2.69.", "Static permittivity, with the ions free and the cell held: 7.47 in the plane of a and b and 8.89 along c, with a mean of 7.95. Of the 3.83 that the ions add to the mean, 2.28 comes from the vibration at 702 cm⁻¹ (kinetic energy 66% N and 34% Al) and 1.55 from that at 640 cm⁻¹ (66% N and 34% Al). The polar vibrations' mean frequency, weighted by what each adds and taken over inverse squares, is 675 cm⁻¹.", "Optical vibrations at Γ, without the longitudinal shift, in cm⁻¹: 249 (×2), 571, 640*, 692 (×2), 702* (×2), 763. Those marked * are infrared-active. The lowest one's kinetic energy is 71% Al and 29% N, and the highest one's 100% N. With the field that a long polar wave brings, the highest frequency in any direction is 953 cm⁻¹, and that vibration's kinetic energy is 66% N and 34% Al."]}, "run_times": {"this_calculation": ["Our DFT code, HSE06+D3 DFPT Γ-point phonons with their ground state (4 atoms, 320 k-points): 88 s on 16 vCPUs (Intel Xeon).", "Our DFT code, HSE06 single point (4 atoms, 75 k-points): 17 s on 16 vCPUs (Intel Xeon).", "Our DFT code, HSE06 DFPT permittivity and Born charges with their ground state (4 atoms, 75 k-points, 144-point k-mesh for the field's response in a reduced basis, 48-point k-mesh for the exact exchange in that response): 29 s on 16 vCPUs (AMD EPYC).", "Together these used 36 vCPU-minutes."]}}